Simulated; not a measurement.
{"formula": "Mn2Se3S", "space_group": "P-3m1", "property": "orbital make-up of the electronic states", "method": {"name": "r²SCAN+rVV10, with Löwdin's projections of the states", "program": "our DFT code", "known_error": "In our tests on 61 crystals, our DFT code and VASP agreed within 0.05 eV on a centre and 1 point on a share nine times in ten, but another choice of orbitals often changes a share by 10 to 60% of itself, and typically moves a centre by 0.1 eV, or by 0.3 for an early metal's d and 0.7 for a metal's p."}, "notes": ["Our DFT code projects the states on free atoms' orbitals, made orthogonal by Löwdin's method, and our own script averages over energy, so counts and shares are approximate.", "A shell's centre is the mean energy of the middle 80% of its filled states, over all its element's atoms, and its marks are the means around their 10% and 90% points. Its count includes its share of the bonds, so a formally empty shell has one too.", "Energies are from the Fermi level, and states are counted down to −12 eV, or −17 for Se 4p and S 3p. A shell may have gaps between its marks, so its centre is a mean and needn't be a level. Weight in a distant band can pull a mark far out, and the centre too.", "Densities of states are of both spins, and are converged to about 5%, except beside narrow peaks and in dips. Those at the Fermi level are averaged over about 0.1 eV, so beside a steep edge they take in its tail.", "The rest of the states lies in shells that aren't named, such as most elements' outer s, or in no orbital, as between the atoms. Most metals' empty p shells aren't projected on, so their neighbours' counts and shares take in part of that weight.", "These states are calculated without spin–orbit coupling, which would split Se 4p.", "The remaining notes are on the crystal's structure and ground state.", "Without a U, r²SCAN+rVV10 can turn an insulating sulfide or selenide with moments into a metal, as r²SCAN did GaV₄S₈ in our tests, though most such metals had no gap in HSE06 either.", "r²SCAN+rVV10 can give a metal moments that are too large, or that the real one lacks, and can choose the wrong order.", "r²SCAN's large moments on Mn made several metals' volumes over 5% too large in our tests."], "values": {"filled_shells": {"Mn 3d": {"electrons_per_atom": 5.3, "centre_eV": -3.7, "lower_mark_eV": -5.1, "upper_mark_eV": -2.2}, "Se 4p": {"electrons_per_atom": 4.5, "centre_eV": -3.23, "lower_mark_eV": -5.4, "upper_mark_eV": -1.1}, "S 3p": {"electrons_per_atom": 4.6, "centre_eV": -3.56, "lower_mark_eV": -5.6, "upper_mark_eV": -1.4}}, "states_at_the_fermi_level_per_eV_per_atom": 0.24, "mean_states_per_eV_per_atom_in_ranges_from_the_fermi_level": {"−1.5 to 0 eV": 0.35, "−0.3 to 0 eV": 0.22, "0 to 0.3 eV": 0.25, "0 to 1.5 eV": 0.74}, "shares_at_the_fermi_level_percent": {"Se 4p": 56, "Mn 3d": 25, "S 3p": 15, "the rest": 4}, "states_at_the_fermi_level_per_eV_per_atom_of_its_element": {"Mn 3d": 0.18, "Se 4p": 0.27, "S 3p": 0.22}}, "structure": {"cell": {"a": 7.032, "c": 5.668}, "sites": [["Mn", "1a", 0, 0, 0], ["Mn", "3e", 0.5, 0, 0], ["Se", "6i", 0.1656, 0.8344, 0.2509], ["S", "2d", "1/3", "2/3", 0.7878]], "relaxed_in": "r²SCAN+rVV10", "starting_structure": "a calculated one from the Alexandria database"}, "ground_state": {"method": "r²SCAN+rVV10", "program": "our DFT code", "energy_above_hull_meV_per_atom": 5, "magnetic_order": "ferromagnetic"}, "notes_on_the_results": {"notes": ["Within 1.5 eV of the Fermi level the density of states, per eV and atom and averaged over about 0.1 eV, is highest (1.56) at the upper end of that range. Within 1.5 eV of the Fermi level it is lowest (0.22) at −0.20 eV."]}, "run_times": {"this_property": ["Our DFT code, r²SCAN+rVV10 single point with density of states (12 atoms, 6×6×6 k-mesh, 1,452-point k-mesh for the density of states, spin-polarised): 68 s on 16 vCPUs (AMD EPYC)."]}}